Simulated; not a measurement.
{"formula": "BaAlF6", "space_group": "Fm-3m", "property": "relaxed structure and formation energy", "method": {"name": "r²SCAN", "program": "dft", "known_error": "On oxides and halides in our tests, it missed measured formation enthalpies by 0.07 eV per atom and volumes by 1% on average. Its competing phases and elements may have used any of our builds. Put on one zero, their energies agreed within 0.13 meV per atom in nine of ten, but about one magnetic run in fifty ended in another state."}, "notes": ["A learned potential took the relaxation's first steps, and DFT finished it. No distortion of lower symmetry was looked for, except any that an order of spins or orbitals brings, so the crystal may be unstable against one.", "The hull is built from a list of measured and predicted phases of these elements, in the same method. Most of those were relaxed by a learned potential and then loosely by DFT, which in a few left the potential's cell as it was.", "The formation energy is relative to bcc Ba, fcc Al and F₂ molecules.", "Its gap is called direct or indirect in the zone of the magnetic cell, which is twice as large as the crystal's primitive cell and folds its bands.", "By the formula's charges, its anions' p bands have holes, which r²SCAN tends to spread too far. A real crystal would probably trap those, on single anions or between two, and so have a wider gap.", "r²SCAN can choose the wrong magnetic order, or give one to a crystal that really has none."], "caution": "Some of these results are doubtful; see the notes after them.", "values": {"formation_energy_eV_per_atom": -3.373, "energy_above_hull_meV_per_atom": 193, "cohesive_energy_eV_per_atom": 4.74, "band_gap_eV": 0.08, "gap_is_direct": false, "least_direct_gap_eV": 0.14, "density_g_per_cm3": 2.73, "volume_Å3_per_atom": 21.16, "magnetic_order": "antiferromagnetic", "kind_of_order_is_decided_in_this_method": false, "net_moment_μB_per_formula_unit": 0.0, "dimensions_of_bonding": 3, "is_polar": false, "nearest_neighbours_Å": {"Al–F": 1.79, "Ba–F": 2.6}, "neighbours": {"Ba": "6 F at 2.60 Å [BaF₆ octahedron]", "Al": "6 F at 1.79 Å [AlF₆ octahedron]", "F": "1 Al at 1.79 Å and 1 Ba at 2.60 Å"}, "lowest_mixture_of_other_formulas": [{"formula": "BaAlF5", "space_group": "P2_12_12_1", "share_of_atoms": 0.875, "formation_energy_eV_per_atom": -4.069, "structure_is_from": "the Materials Project"}, {"formula": "F2", "space_group": "C2/c", "share_of_atoms": 0.125, "formation_energy_eV_per_atom": -0.048, "structure_is_from": "the Materials Project"}], "energy_above_that_mixture_meV_per_atom": 193}, "structure": {"cell": {"a": 8.781}, "sites": [["Ba", "4a", 0, 0, 0], ["Al", "4b", 0.5, 0.5, 0.5], ["F", "24e", 0.2957, 0, 0]], "relaxed_in": "r²SCAN", "before_relaxation": {"source": "a calculated one from the Alexandria database", "space_group": "Fm-3m", "cell": {"a": 8.869}, "sites": [["Ba", "4a", 0, 0, 0], ["Al", "4b", 0.5, 0.5, 0.5], ["F", "24e", 0.2952, 0, 0]]}}, "notes_on_the_results": {"notes": ["Through its 6 F, Ba shares corners with 6 Al. Through its 6 F, Al shares corners with 6 Ba.", "Another structure of this formula, one from Alexandria in space group R-3m, lies 111 meV per atom below the crystal. That structure has a formation energy of −3.485 eV per atom and 13.6 Å³ per atom, and is listed with 8 atoms in its primitive cell. On its own mesh of k-points, that structure's gap is zero in r²SCAN (a full calculation may find another magnetic order, and a gap that differs by about 1 eV).", "The magnetic order is undecided, since the lowest states are too close to rank with confidence."]}, "run_times": {"relaxation_and_ground_state": ["The learned potential PET-MAD, first guess at the structure, which DFT may not use (8 atoms): 14 s on 4 vCPUs (AMD EPYC).", "r²SCAN single point, 14 runs: from 6 s (8 atoms, 6×6×6 k-mesh, light settings) to 29 s (8 atoms, 6×6×6 k-mesh, spin-polarised, light settings) on 4 vCPUs (AMD EPYC), summing to 4.3 min.", "r²SCAN single point (16 atoms, 256 k-points, spin-polarised): 21 s on 16 vCPUs (AMD EPYC).", "r²SCAN relaxation (8 atoms, 6×6×6 k-mesh, spin-polarised, 5 steps): 15 s on 4 vCPUs (AMD EPYC).", "r²SCAN single point with band energies, 2 runs (16 atoms, 256 k-points, spin-polarised): 19 s (bands at 89 k-points) and 22 s (bands at 19 k-points) on 16 vCPUs (AMD EPYC).", "Together these used 36 vCPU-minutes."]}}